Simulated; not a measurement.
{"formula": "PtCr2Te6", "space_group": "P-31m", "property": "plasma frequency and Fermi velocity", "method": {"name": "r²SCAN+rVV10", "program": "The DFT code and BoltzTraP2 26.3.1", "known_error": "In our tests on 28 metals, its plasma frequencies missed the measured ones by 13% in the median and were mostly too high, most of all in the magnets Fe and FeSn, at 1.7 and 2.6 times the measured."}, "notes": ["BoltzTraP2 interpolated the bands from 390 irreducible k-points. The sums over the Fermi surface are at 300 K, without spin–orbit coupling. The plasma frequency is Drude's, unscreened. All electrons are taken to have one mean free path λ, which isn't calculated. Correlations that make electrons heavier are left out.", "These are the figures of the magnetic order that is given, and can change much with that order.", "The remaining notes are on the crystal's structure and ground state.", "r²SCAN+rVV10 can give a metal moments that are too large, or that the real one lacks, and can choose the wrong order."], "structure": {"cell": {"a": 6.813, "c": 5.835}, "sites": [["Pt", "1a", 0, 0, 0], ["Cr", "2c", "1/3", "2/3", 0], ["Te", "6k", 0.3324, 0, 0.2516]], "relaxed_in": "r²SCAN+rVV10", "starting_structure": "a calculated one from the Alexandria database"}, "values": {"plasma_frequency_eV": 3.0, "rms_fermi_velocity_1e5_m_per_s": 4.59, "resistivity_times_mean_free_path_1e-16_ohm_m2": 26.5, "lowest_plasma_frequency_eV": 2.1, "highest_plasma_frequency_eV": 3.36, "resistivity_times_mean_free_path_along_best_axis_1e-16_ohm_m2": 21.0, "resistivity_times_mean_free_path_along_worst_axis_1e-16_ohm_m2": 55.1}, "ground_state": {"method": "r²SCAN+rVV10", "program": "dft", "energy_above_hull_meV_per_atom": 26, "magnetic_order": "antiferromagnetic"}, "notes_on_the_results": {"notes": ["The plasma frequency is 3.36 eV in the ab plane and 2.10 along c, with a root mean square of 3.00. On their own k-mesh, these sums have 0.42 states per eV and atom at the Fermi level.", "The resistivity times λ is 21.0 × 10⁻¹⁶ Ω m² in the ab plane and 55.1 along c, with a harmonic mean of 26.5."]}, "run_times": {"this_property": ["r²SCAN+rVV10 single point with band energies, 7 runs (18 atoms, 320 k-points, spin-polarised): from 37 s (bands at 28 k-points) to 3.1 min (bands at 320 k-points) on 16 vCPUs (AMD EPYC), summing to 14 min.", "BoltzTraP2, band interpolation and Boltzmann transport, 4 runs (18 atoms, 12 bands): from 3 s (28 irreducible k-points) to 5 s (390 irreducible k-points) on 4 vCPUs (AMD EPYC), summing to 16 s.", "Together these used 3.6 vCPU-hours."]}}